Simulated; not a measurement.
{"formula": "LaSnF7", "space_group": "P2_1", "property": "elastic stiffness", "method": {"name": "r²SCAN, from the stresses under strains of about 1% with the atoms relaxed, at 0 K", "program": "dft", "known_error": "In our tests of r²SCAN on semiconductors and insulators without moments, the bulk modulus was typically 6% from the measured one (167 crystals), and the shear modulus 4%, mostly too high (57)."}, "notes": ["The constants are the independent ones, in Voigt's notation, with x along a and y in the plane of a and b.", "The first three moduli are a polycrystal's, as Hill's means of Reuss's and Voigt's bounds, and they give the sound speeds and the Debye temperature. The hydrostatic bulk modulus is a single crystal's, in the limit of zero pressure. The minimum conductivity is Cahill's estimate of what vibrations alone would carry in the same solid fully disordered, at high temperature, and isn't the crystal's.", "An elastically stable crystal can still have unstable vibrations.", "The values leave out spin–orbit coupling.", "The remaining notes are on the crystal's structure and ground state.", "The gap of a halide in r²SCAN is typically 25 to 35% too narrow, by our tests."], "caution": "Some of these results are doubtful; see the notes after them.", "structure": {"cell": {"a": 6.29, "b": 5.808, "c": 8.459, "beta": 102.05}, "sites": [["La", "2a", 0.1621, 0, 0.1884], ["Sn", "2a", 0.3073, 0.0106, 0.7228], ["F", "2a", 0.0609, 0.7977, 0.7123], ["F", "2a", 0.0643, 0.6709, 0.0305], ["F", "2a", 0.1113, 0.2795, 0.7077], ["F", "2a", 0.2613, 0.001, 0.4861], ["F", "2a", 0.3588, 0.021, 0.9607], ["F", "2a", 0.4524, 0.729, 0.2739], ["F", "2a", 0.4781, 0.258, 0.2609]], "relaxed_in": "r²SCAN", "starting_structure": "a guess, made by putting other elements into another crystal's structure, and relaxing or resizing it with learned potentials"}, "values": {"bulk_modulus_GPa": 34.6, "shear_modulus_GPa": 23.4, "young_modulus_GPa": 57.3, "poisson_ratio": 0.22, "elastically_stable": true, "elastic_constants_GPa": {"C11": 58.3, "C12": 31.6, "C13": 24.5, "C22": 39.3, "C23": 14.1, "C33": 117, "C44": 19.4, "C55": 19.6, "C66": 62.6, "C15": 9.9, "C25": 11.7, "C35": -5.2, "C46": 2.5}, "density_g_per_cm3": 4.29, "hydrostatic_bulk_modulus_GPa": 29.8, "bulk_modulus_bounds_GPa": [29.8, 39.5], "shear_modulus_bounds_GPa": [16.9, 30.0], "universal_anisotropy_index": 4.2, "bulk_over_shear_modulus": 1.48, "young_moduli_along_x_y_z_GPa": [31.2, 19.8, 101], "linear_compressibilities_along_x_y_z_per_TPa": [4.69, 25.2, 3.79], "longitudinal_sound_speed_km_per_s": 3.92, "transverse_sound_speed_km_per_s": 2.34, "mean_sound_speed_km_per_s": 2.59, "debye_temperature_K": 301, "minimum_lattice_thermal_conductivity_W_per_m_K": 0.73}, "ground_state": {"method": "r²SCAN", "program": "dft", "energy_above_hull_meV_per_atom": 6, "magnetic_order": "none"}, "notes_on_the_results": {"notes": ["The crystal is so anisotropic that its polycrystal's shear modulus, and what follows from that, is only a rough guide.", "The remaining notes are on the crystal's structure and ground state.", "The crystal lies 6 meV per atom above another structure of this formula, one from the Materials Project in space group P2_1/c."]}, "run_times": {"this_property": ["r²SCAN relaxation in a fixed cell for the elastic constants, 9 runs (18 atoms, 60 k-points): from 14 s (6 steps) to 42 s (5 steps) on 16 vCPUs (AMD EPYC), summing to 3.8 min."]}}